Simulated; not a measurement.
{"formula": "K2RuBr6", "space_group": "C2/m", "property": "altermagnetism and spin splitting", "method": {"name": "r²SCAN+rVV10", "program": "dft", "known_error": "Its classing of a given order agreed with a second analysis for all 137 antiferromagnets in our tests, so it is as sure as the calculated order and structure."}, "notes": ["These values belong to the calculated collinear order, which may well not be the real one, and another order would have others.", "In the calculated order, spins are opposed in all of the Ru–Ru pairs at 7.03 Å and in none at 7.09 Å. The real crystal's pattern can be another.", "The remaining notes are on the crystal's structure and ground state.", "Without a U, the gap in r²SCAN+rVV10 of a compound with moments on an open d shell can be several times too narrow.", "r²SCAN+rVV10 can choose the wrong magnetic order, or give one to a crystal that really has none."], "caution": "The crystal's structure or ground state is in some doubt; see the notes after the results.", "structure": {"cell": {"a": 12.244, "b": 7.354, "c": 12.055, "beta": 102.76}, "sites": [["K", "4i", 0.1166, 0, 0.3687], ["K", "4i", 0.3812, 0, 0.1291], ["Ru", "4i", 0.2511, 0, 0.7488], ["Br", "4i", 0.0997, 0, 0.8539], ["Br", "4i", 0.4031, 0, 0.6455], ["Br", "8j", 0.1479, 0.2605, 0.1195], ["Br", "8j", 0.1495, 0.2393, 0.6181]], "relaxed_in": "r²SCAN+rVV10", "starting_structure": "a calculated one from the Materials Cloud three-dimensional crystals database, as copied in the data set Massive Atomic Diversity"}, "values": {"is_altermagnet": false, "largest_spin_moment_within_a_sphere_μB": 1.39}, "ground_state": {"method": "r²SCAN+rVV10", "program": "dft", "energy_above_hull_meV_per_atom": 0, "magnetic_order": "antiferromagnetic"}, "notes_on_the_results": {"notes": ["It isn't an altermagnet, since a translation takes one spin's atoms to the other's, which makes the two spins' bands the same at every k-point. None of the orders that were searched is one.", "The remaining notes are on the crystal's structure and ground state.", "The crystal's relaxation began in space group Fm-3m with 9 atoms in the primitive cell, and didn't keep that symmetry.", "The ground state leaves out spin–orbit coupling, which is strong on Ru, and can change or remove the moments, and with them the order and any gap."]}}